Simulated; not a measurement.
{"formula": "HfTi4In5", "space_group": "P4/mmm", "property": "electric field gradients and quadrupole couplings", "method": {"name": "r²SCAN", "program": "dft", "known_error": "In our tests on 74 crystals, none a known magnet or with a U, 83 quadrupole couplings lay typically 10% from the measured ones, but small ones can be far off, and in four salts with nearly degenerate d orbitals Fe's Mössbauer splittings were mostly 1.6 to 3 times too large."}, "notes": ["The gradients are for atoms at rest. Vzz is the tensor's principal value of largest size. A coupling is the size of eQVzz/h, for the isotope's tabulated quadrupole moment Q (Stone, IAEA, INDC(NDS)-0833, 2021). A site's number counts its element's sites in the structure's order.", "Spin–orbit coupling is left out, which can move the gradients at and beside Hf and In. In our tests it moved some heavy elements' by next to nothing, and Bi's in Bi₂Se₃ by over half.", "The gradients are those of the magnetic state, whose order, uneven filling of the orbitals or slight distortion can give a site a gradient or an asymmetry that the structure's symmetry forbids. Where it makes a site's atoms differ, the largest is given. An NQR line leaves out the hyperfine field of that order, which would split it."], "caution": "Some of these results are doubtful; see the notes after them.", "structure": {"cell": {"a": 3.006, "c": 21.765}, "sites": [["Hf", "1a", 0, 0, 0], ["Ti", "2g", 0, 0, 0.2034], ["Ti", "2g", 0, 0, 0.4013], ["In", "1d", 0.5, 0.5, 0.5], ["In", "2h", 0.5, 0.5, 0.1054], ["In", "2h", 0.5, 0.5, 0.3025]], "relaxed_in": "r²SCAN", "starting_structure": "a calculated one from the Alexandria database"}, "values": {"sites": {"Hf": {"Vzz_1e21_V_per_m2": 15.7, "asymmetry": 0.09, "isotope": "177Hf", "quadrupole_coupling_size_MHz": 1280, "highest_NQR_line_MHz": 274}, "Ti1": {"Vzz_1e21_V_per_m2": -2.87, "asymmetry": 0.34, "isotope": "49Ti", "quadrupole_coupling_size_MHz": 17.2, "highest_NQR_line_MHz": 3.63}, "Ti2": {"Vzz_1e21_V_per_m2": -2.76, "asymmetry": 0.39, "isotope": "49Ti", "quadrupole_coupling_size_MHz": 16.5, "highest_NQR_line_MHz": 3.47}, "In1": {"Vzz_1e21_V_per_m2": -13.8, "asymmetry": 0.12, "Vzz_axis": "along c", "isotope": "115In", "quadrupole_coupling_size_MHz": 257, "highest_NQR_line_MHz": 42.7}, "In2": {"Vzz_1e21_V_per_m2": -13.4, "asymmetry": 0.1, "Vzz_axis": "along c", "isotope": "115In", "quadrupole_coupling_size_MHz": 250, "highest_NQR_line_MHz": 41.6}, "In3": {"Vzz_1e21_V_per_m2": -13.7, "asymmetry": 0.11, "Vzz_axis": "along c", "isotope": "115In", "quadrupole_coupling_size_MHz": 256, "highest_NQR_line_MHz": 42.7}}}, "ground_state": {"method": "r²SCAN", "program": "dft", "energy_above_hull_meV_per_atom": 7, "magnetic_order": "antiferromagnetic"}, "notes_on_the_results": {"notes": ["By Löwdin's projections, In1's p orbital along the axis of Vzz holds 1.04 electrons, and the two across it 0.76 each on average; In2's p orbital along the axis of Vzz holds 0.99 electrons, and the two across it 0.74 each on average; In3's p orbital along the axis of Vzz holds 1.04 electrons, and the two across it 0.76 each on average. These counts move charge from anions to cations, so they compare only between sites with like neighbours, and to about 0.03 electron. In our tests such counts followed large changes of a gradient, but not always those of about 10%.", "At Hf, Ti1 and Ti2, a coarser mesh of k-points may change the gradient by up to a quarter, or by 0.04 × 10²¹ V/m² where it is small.", "The remaining notes are on the crystal's structure and ground state.", "Only some starts reach its moments, and DFT often gives such a metal moments that the real one lacks, so this one's may not be real.", "In its magnetic order, a distortion strains the crystal by up to 0.5%, which is averaged out in the structure that is given."]}, "run_times": {"this_property": ["r²SCAN single point with electric field gradients, 2 runs (20 atoms, spin-polarised): 2.8 min (224 k-points) and 5.9 min (480 k-points) on 16 vCPUs (AMD EPYC).", "r²SCAN single point (20 atoms, 256 k-points, spin-polarised): 2.9 min on 16 vCPUs (AMD EPYC).", "Together these used 3.1 vCPU-hours."]}}